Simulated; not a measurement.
{"formula": "Pd3Ag4Au4", "space_group": "Amm2", "property": "optical response and colour of a metal", "method": {"name": "r²SCAN", "program": "dft", "known_error": "In our tests on 21 metals, its reflectance near 633 nm missed the measured one by 4 percentage points in the median, but by 19 to 28 in copper, TiN and AuAl₂, and in an earlier test by 38 in VN."}, "notes": ["The spectrum is that of independent particles, without local fields or spin–orbit coupling. The free electrons' damping isn't calculated, but taken as 0.1 eV. The transitions between bands are smeared by 0.1 eV, and their lifetimes, which would smooth peaks and dips, are left out.", "A reflectance is a flat surface's at normal incidence, and the colour is that of its mirror reflection in daylight. They and ε are means over polarisations. The film is free-standing and has that mean ε, and the sunlight is AM1.5G. The sphere is far smaller than the wavelength, and a value for a range is a mean over photon energy.", "r²SCAN puts the filled d bands of Ag and Au too high, so any transitions from them begin too low, in a true metal by some tenths of an eV.", "The lowest plasmon is taken as the first energy at which ε₁ rises through zero with an ε₂ under 2, or under 5 if that zero is sharp."], "structure": {"cell": {"a": 8.038, "b": 4.019, "c": 11.952}, "sites": [["Pd", "2a", 0, 0, 0], ["Pd", "4c", 0.2552, 0, 0.1623], ["Ag", "2a", 0, 0, 0.3312], ["Ag", "2b", 0.5, 0, 0.3345], ["Ag", "4c", 0.255, 0, 0.8328], ["Au", "2a", 0, 0, 0.6642], ["Au", "2b", 0.5, 0, 0.6592], ["Au", "4c", 0.2532, 0, 0.4983]], "relaxed_in": "r²SCAN", "starting_structure": "a calculated one from the Alexandria database"}, "values": {"unscreened_plasma_energy_of_free_electrons_eV": 5.24, "least_unscreened_plasma_energy_over_polarisations_eV": 4.54, "polarisation_of_plasmon_and_onset": "along b", "lowest_plasmon_eV": null, "interband_onset_eV": null, "reflectance_percent": {"450 nm": 51, "550 nm": 55, "633 nm": 58, "650 nm": 59}, "permittivity_at_633_nm": {"ε1": -5.9, "ε2": 14}, "interband_ε2": {"0.5 eV": 91, "0.75 eV": 47, "1 eV": 24, "1.25 eV": 17, "1.5 eV": 16, "2 eV": 14, "3 eV": 9.3, "5 eV": 4.7}, "plasmonic_quality_−ε1/ε2_at_633_nm": 0.41, "colour_CIELAB": {"L*": 79, "a*": 1, "b*": 4, "C*": 4}, "sunlight_absorbed_by_an_opaque_piece_percent": 35, "daylight_through_a_10_nm_film_percent": 32, "width_of_hyperbolic_range_eV": 0.0, "absorption_of_a_small_sphere_in_water_um2_per_um3": {"400 to 700 nm": 23, "700 to 1350 nm": 5.9}, "mean_interband_ε2_from_800_to_2500_nm": 34}, "ground_state": {"method": "r²SCAN", "program": "dft", "energy_above_hull_meV_per_atom": 75, "magnetic_order": "none"}, "notes_on_the_results": {"notes": ["The free electrons' plasma energy is 5.24 eV (4.5 along a, 5.6 along b and 5.5 along c). The plasmon is given for light polarised along b, where the crystal conducts best. That polarisation's ε₁ first rises through zero at 6.26 eV, but with an ε₂ of 3.3 that is too damped to count as a plasmon. With such a loss a zero counts only if its width is under a fifth of its energy, and this one's width is 5.92 eV. That polarisation has no plasmon up to 24 eV.", "For light polarised along b, the ε₂ of the transitions between bands is already over 1 at 0.3 eV, the lowest energy that is looked at, so no onset is given.", "At 633 nm, depending on the polarisation, it reflects 59% along a, 59% along b and 57% along c, a contrast of 2 points.", "The absorption of a small sphere of it in water has no strong, clear peak between 0.5 and 5 eV, but rises to 91 μm² per μm³ by 5 eV. The sphere's plasmon needs ε₁ near −3.5 and a small ε₂.", "From 6.27 eV to 7.52 eV, ε₁ is negative for one polarisation and positive for another. But to count as hyperbolic it has to be larger in size than ε₂ in both, and no such range is 0.05 eV wide. Within that stretch it comes nearest at 6.68 eV, where ε is −0.11 + 3.4i along a, 0.22 + 3.2i along b and −0.27 + 3.2i along c.", "The remaining notes are on the crystal's structure and ground state.", "Another structure of this formula, one from Alexandria in space group C2/m, lies 64 meV per atom below the crystal."]}, "run_times": {"this_property": ["r²SCAN single point with independent-particle optics (11 atoms, 324 k-points, 178 bands, k·p interpolation between the k-points): 2.5 min on 4 vCPUs (AMD EPYC)."]}}